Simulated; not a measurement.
{"formula": "ZnO", "space_group": "P6_3mc", "property": "the elastic constants, and the bulk, shear and Young's moduli", "method": {"name": "small strains, starting from the crystal as relaxed in PBE", "program": "our DFT code", "run_in": "PBE", "as_run": ["Our DFT code strained the relaxed crystal, in PBE."], "in_general": "The cell is strained slightly along each independent direction, its atoms are relaxed, and the elastic constants are read from the stresses, in the ground state's own method and magnetic order. The moduli are Hill's means for a dense polycrystal at 0 K. They say how a perfect crystal gives at first, and nothing of when it yields or breaks. Our DFT code, VASP or ABINIT gives the forces and stresses, and our own scripts fit the constants to them. Outside our DFT code they also relax the atoms, and they correct VASP's stress for its cutoff."}, "notes": ["Our DFT code strained the relaxed crystal, in PBE."], "values": {"bulk_modulus_in_GPa": 129, "shear_modulus_in_GPa": 42, "Young's_modulus_in_GPa": 113}, "structure": {"cell": {"a": 3.279, "c": 5.293}, "sites": [["Zn", "2b", "1/3", "2/3", 0], ["O", "2b", "1/3", "2/3", 0.3791]], "relaxed_in": "PBE", "starting_structure": "a measured one from the Crystallography Open Database"}, "notes_on_the_results": {"notes": ["Elastic constants in GPa (atoms relaxed under strains of about 1%, x along a and y in the plane of a and b): C₁₁ = 189, C₁₂ = 107, C₁₃ = 92.8, C₃₃ = 200, C₄₄ = 37.1.", "A polycrystal, by Hill's mean: bulk modulus 129 GPa, shear modulus 41.8 GPa, Young's modulus 113 GPa, Poisson's ratio 0.35."]}, "run_times": {"this_calculation": ["Our DFT code, PBE relaxation in a fixed cell for the elastic constants, 4 runs (4 atoms, 1,352 k-points): from 9 s (3 steps) to 30 s (4 steps) on 4 vCPUs (Intel Xeon), summing to 75 s."]}}